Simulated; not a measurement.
{"formula": "CuZnRuO4", "space_group": "Imma", "property": "magnetic ground state among collinear orders", "method": {"name": "r²SCAN", "program": "dft", "known_error": "On oxides and halides that come out as metals without a U in our tests, it told rightly whether a magnet has a net moment or is an antiferromagnet in 25 of 44, and gave moments to 32 of 38 that have no magnetic order. Its competing phases and elements may have used any of our builds. Put on one zero, their energies agreed within 0.13 meV per atom in nine of ten, but about one magnetic run in fifty ended in another state."}, "notes": ["The moments are spins alone, and a site's is that within a sphere whose radius is about 0.4 of its atom's shortest bond. That holds only a third to three quarters of a 4d or 5d ion's spin.", "A label such as O1 counts that element's sites, in the structure's order.", "r²SCAN binds monovalent Cu in oxides too weakly against divalent Cu and the metal, by about 0.1 eV for each Cu atom in our test against measurement. So it makes Cu₂O unstable against CuO and Cu, though the real one is stable.", "Without a U, r²SCAN can turn an insulating oxide or halide with moments into a metal.", "r²SCAN can give a metal moments that are too large, or that the real one lacks, and can choose the wrong order."], "caution": "Some of these results are doubtful; see the notes after them.", "values": {"magnetic_order": "ferrimagnetic", "kind_of_order_is_decided_in_this_method": false, "net_moment_μB_per_formula_unit": 1.0, "magnetisation_T": 0.15, "site_moments_μB": {"Cu": -0.57, "Ru": 1.1, "O1": -0.1, "O2": 0.14}, "spin_polarisation_at_fermi_level_percent": -100, "whole_band_gap_of_the_insulating_spin_eV": 0.97, "list_of_orders": [{"order": "the ground state's order (spins opposed in none of the Cu–Cu pairs at 2.88 Å, all of the Cu–Ru pairs at 3.07 Å and none of the Ru–Ru pairs at 5.40 Å)", "energy_meV_per_magnetic_atom": -41}, {"order": "spins opposed in all of the Cu–Cu pairs at 2.88 Å, half of the Cu–Ru pairs at 3.07 Å and none of the Ru–Ru pairs at 5.40 Å", "energy_meV_per_magnetic_atom": -38}, {"order": "spins opposed in none of the Cu–Cu pairs at 2.88 Å, half of the Cu–Ru pairs at 3.07 Å and all of the Ru–Ru pairs at 5.40 Å", "energy_meV_per_magnetic_atom": -17.0}, {"order": "parallel spins", "energy_meV_per_magnetic_atom": 0}]}, "structure": {"cell": {"a": 5.729, "b": 5.831, "c": 9.15}, "sites": [["Cu", "4c", 0.25, 0.25, 0.25], ["Zn", "4e", 0, 0.25, 0.6554], ["Ru", "4a", 0, 0, 0], ["O", "8h", 0, 0.0275, 0.2198], ["O", "8i", 0.2364, 0.25, 0.9806]], "relaxed_in": "r²SCAN", "starting_structure": "a calculated one from the Alexandria database"}, "ground_state": {"method": "r²SCAN", "program": "dft", "energy_above_hull_meV_per_atom": 51}, "notes_on_the_results": {"notes": ["By their coarse meshes of k-points, the list's energies can be several meV off.", "The polarisation is averaged over about 0.1 eV, and is negative since it favours the minority spin.", "The magnetic order is undecided, since the lowest states are too close to rank with confidence. One of them has a net moment of 2.0 μB per formula unit, and the values are for another. Spins are parallel out to 2.92 Å, and opposed in all of the Cu–Ru pairs at 3.07 Å.", "This is the lowest state found from 12 collinear starts. The list's distances and energies, per Cu or Ru atom, are from rougher runs with fewer k-points, on the structure relaxed from parallel spins. With the two compared states relaxed and with the full k-points, this state lies 44 meV per Cu or Ru atom below parallel spins. The list leaves out further states, from −15.1 up.", "It is a half-metal, with its gap in the majority spin.", "The ground state leaves out spin–orbit coupling, which is strong on Ru, and can change or remove the moments, and with them the order and any gap."]}}